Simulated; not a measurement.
{"formula": "PtAuSn2", "space_group": "P-3m1", "property": "orbital make-up of the electronic states", "method": {"name": "r²SCAN, with Löwdin's projections of the states", "program": "our DFT code", "known_error": "In our tests on 61 crystals, our DFT code and VASP agreed within 0.05 eV on a centre and 1 point on a share nine times in ten, but another choice of orbitals often changes a share by 10 to 60% of itself, and typically moves a centre by 0.1 eV, or by 0.3 for an early metal's d and 0.7 for a metal's p."}, "notes": ["Our DFT code projects the states on free atoms' orbitals, made orthogonal by Löwdin's method, and our own script averages over energy, so counts and shares are approximate.", "A shell's centre is the mean energy of the middle 80% of its filled states, over all its element's atoms, and its marks are the means around their 10% and 90% points. Its count includes its share of the bonds, so a formally empty shell has one too.", "Energies are from the Fermi level, and states are counted down to −12 eV, or −17 for Sn 5s and Sn 5p. A shell may have gaps between its marks, so its centre is a mean and needn't be a level. Weight in a distant band can pull a mark far out, and the centre too.", "Densities of states are of both spins, and are converged to about 5%, except beside narrow peaks and in dips. Those at the Fermi level are averaged over about 0.1 eV, so beside a steep edge they take in its tail.", "The rest of the states lies in shells that aren't named, such as most elements' outer s, or in no orbital, as between the atoms. Most metals' empty p shells aren't projected on, so their neighbours' counts and shares take in part of that weight.", "These states are calculated without spin–orbit coupling, which would split Au 5d, Pt 5d and Sn 5p."], "structure": {"cell": {"a": 4.23, "c": 5.548}, "sites": [["Pt", "1a", 0, 0, 0], ["Au", "1b", 0, 0, 0.5], ["Sn", "2d", "1/3", "2/3", 0.2287]], "relaxed_in": "r²SCAN", "starting_structure": "a calculated one from the Open Quantum Materials Database"}, "values": {"filled_shells": {"Pt 5d": {"electrons_per_atom": 9.1, "centre_eV": -3.8, "lower_mark_eV": -6.1, "upper_mark_eV": -2.1}, "Au 5d": {"electrons_per_atom": 9.6, "centre_eV": -5.2, "lower_mark_eV": -6.5, "upper_mark_eV": -3.4}, "Sn 5s": {"electrons_per_atom": 1.6, "centre_eV": -7.46, "lower_mark_eV": -10.0, "upper_mark_eV": -1.9}, "Sn 5p": {"electrons_per_atom": 2.6, "centre_eV": -3.63, "lower_mark_eV": -7.3, "upper_mark_eV": -0.6}}, "states_at_the_fermi_level_per_eV_per_atom": 0.45, "mean_states_per_eV_per_atom_in_ranges_from_the_fermi_level": {"−1.5 to 0 eV": 0.42, "−0.3 to 0 eV": 0.47, "0 to 0.3 eV": 0.38, "0 to 1.5 eV": 0.36}, "shares_at_the_fermi_level_percent": {"Sn 5p": 47, "Pt 5d": 22, "Sn 5s": 11, "Au 5d": 10, "the rest": 9}, "states_at_the_fermi_level_per_eV_per_atom_of_its_element": {"Pt 5d": 0.4, "Au 5d": 0.19, "Sn 5s": 0.1, "Sn 5p": 0.42}}, "ground_state": {"method": "r²SCAN", "program": "our DFT code", "energy_above_hull_meV_per_atom": 12, "magnetic_order": "none"}, "notes_on_the_results": {"notes": ["Within 1.5 eV of the Fermi level the density of states, per eV and atom and averaged over about 0.1 eV, is highest (0.48) at −0.15 eV. Within 1.5 eV of the Fermi level it is lowest (0.32) at +0.60 eV."]}, "run_times": {"this_property": ["Our DFT code, r²SCAN single point with density of states (4 atoms, 700 k-points, 3,888-point k-mesh for the density of states): 30 s on 4 vCPUs (AMD EPYC)."]}}